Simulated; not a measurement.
{"series": "Wet etching by H₃PO₄, with 1 further water molecule: Si(OH)₃ bound to SiH₃ through a bridge", "what_changes": "the bridge", "about": "These values are gathered from the members' own records, and the series may have further members that aren't given here. A pair of members is compared in the methods that have both. The methods disagree on it if two put it in opposite orders, each by more than any stated margin, and it's otherwise too close to tell if one is within that margin. Signs are counted likewise. A percentage is null where the mean size is within the margin. Agreement between methods doesn't show that they're right.", "quantities": [{"quantity": "the free-energy barrier at 25 °C, in kJ/mol, as the largest rise from the separate reactants, their complex or an intermediate", "methods_and_checks": ["Each cluster is a free molecule, whose name gives the bond that breaks after a dash, or as atoms 1 and 2 of its SMILES, and one step's rate isn't a film's etch rate. The functionals' values are def2-TZVPD single points by PySCF 2.15.1, in SMD water unless another continuum is named, on B3LYP-D4's structures, which a learned potential proposed, and with B3LYP-D4's vibrations. Any CCSD(T) is Psi4 1.11's DLPNO, with MP2's correction to the basis limit and ωB97M-V's solvation. The separate reactants are the cluster alone, and the etchant with its waters, each at 1 mol/L but for water, which is pure. Every method's barrier is along the path whose top is the lowest found by ωB97M-V, though it may start from a minimum beside that path, and every method's highest free energy is on that same path, which needn't be the lowest by the other methods. These calculations missed their check against measurements. ωB97M-V's barriers are 13 kJ/mol (17%) off on average for molecules in water, and order 49 of 53 clearly different pairs rightly, but its differences are about as far off as the measured ones are large. Against films' etch rates it's 27 kJ/mol (30%) off for Si, Ge and their compounds, and 44 (54%) too low for metals' oxides. It orders only 24 of 35 clear pairs of films rightly, and wrongly makes nitride faster than silica in dilute HF, and Ge slower than Si in H₂O₂."], "members": [{"member": "Si(OH)₃–OSiH₃", "note": "Associative.", "ωB97M-V": 76.8, "PBE0-D3(BJ)": 71.1, "r²SCAN-D4": 65.1, "LC-ωPBE-D3(BJ)": 72.9, "ωB97M-V in C-PCM": 75.8}, {"member": "Si(OH)₃–NHSiH₃", "note": "Associative.", "ωB97M-V": 34.2, "PBE0-D3(BJ)": 32.2, "r²SCAN-D4": 28.8, "LC-ωPBE-D3(BJ)": 34.8, "ωB97M-V in C-PCM": 38.2}], "agreement": {"margin": 4.0, "all methods": {"on_each_member's_sign": {"agree": 2, "disagree": 0}, "on_each_pair's_order": {"agree": 1, "disagree": 0}}, "PBE0-D3(BJ) against ωB97M-V": {"on_each_member's_sign": {"agree": 2, "disagree": 0}, "on_each_pair's_order": {"agree": 1, "disagree": 0}, "mean_difference": -3.85, "mean_absolute_difference_as_percent_of_the_mean_size": 6.9, "mean_absolute_difference_in_changes_between_members_as_percent_of_their_mean_size": 8.7}, "r²SCAN-D4 against ωB97M-V": {"on_each_member's_sign": {"agree": 2, "disagree": 0}, "on_each_pair's_order": {"agree": 1, "disagree": 0}, "mean_difference": -8.55, "mean_absolute_difference_as_percent_of_the_mean_size": 15.4, "mean_absolute_difference_in_changes_between_members_as_percent_of_their_mean_size": 14.8}, "LC-ωPBE-D3(BJ) against ωB97M-V": {"on_each_member's_sign": {"agree": 2, "disagree": 0}, "on_each_pair's_order": {"agree": 1, "disagree": 0}, "mean_difference": -1.65, "mean_absolute_difference_as_percent_of_the_mean_size": 4.1, "mean_absolute_difference_in_changes_between_members_as_percent_of_their_mean_size": 10.6}, "ωB97M-V in C-PCM against ωB97M-V": {"on_each_member's_sign": {"agree": 2, "disagree": 0}, "on_each_pair's_order": {"agree": 1, "disagree": 0}, "mean_difference": 1.5, "mean_absolute_difference_as_percent_of_the_mean_size": 4.5, "mean_absolute_difference_in_changes_between_members_as_percent_of_their_mean_size": 11.7}}}, {"quantity": "the path's highest free energy above the separate reactants at 25 °C, in kJ/mol", "methods_and_checks": ["Each cluster is a free molecule, whose name gives the bond that breaks after a dash, or as atoms 1 and 2 of its SMILES, and one step's rate isn't a film's etch rate. The functionals' values are def2-TZVPD single points by PySCF 2.15.1, in SMD water unless another continuum is named, on B3LYP-D4's structures, which a learned potential proposed, and with B3LYP-D4's vibrations. Any CCSD(T) is Psi4 1.11's DLPNO, with MP2's correction to the basis limit and ωB97M-V's solvation. The separate reactants are the cluster alone, and the etchant with its waters, each at 1 mol/L but for water, which is pure. Every method's barrier is along the path whose top is the lowest found by ωB97M-V, though it may start from a minimum beside that path, and every method's highest free energy is on that same path, which needn't be the lowest by the other methods. These calculations missed their check against measurements. ωB97M-V's barriers are 13 kJ/mol (17%) off on average for molecules in water, and order 49 of 53 clearly different pairs rightly, but its differences are about as far off as the measured ones are large. Against films' etch rates it's 27 kJ/mol (30%) off for Si, Ge and their compounds, and 44 (54%) too low for metals' oxides. It orders only 24 of 35 clear pairs of films rightly, and wrongly makes nitride faster than silica in dilute HF, and Ge slower than Si in H₂O₂."], "members": [{"member": "Si(OH)₃–OSiH₃", "ωB97M-V": 76.8, "PBE0-D3(BJ)": 71.1, "r²SCAN-D4": 65.1, "LC-ωPBE-D3(BJ)": 72.9, "ωB97M-V in C-PCM": 75.8}, {"member": "Si(OH)₃–NHSiH₃", "ωB97M-V": 34.2, "PBE0-D3(BJ)": 32.2, "r²SCAN-D4": 28.8, "LC-ωPBE-D3(BJ)": 34.8, "ωB97M-V in C-PCM": 38.2}], "agreement": {"margin": 4.0, "all methods": {"on_each_member's_sign": {"agree": 2, "disagree": 0}, "on_each_pair's_order": {"agree": 1, "disagree": 0}}, "PBE0-D3(BJ) against ωB97M-V": {"on_each_member's_sign": {"agree": 2, "disagree": 0}, "on_each_pair's_order": {"agree": 1, "disagree": 0}, "mean_difference": -3.85, "mean_absolute_difference_as_percent_of_the_mean_size": 6.9, "mean_absolute_difference_in_changes_between_members_as_percent_of_their_mean_size": 8.7}, "r²SCAN-D4 against ωB97M-V": {"on_each_member's_sign": {"agree": 2, "disagree": 0}, "on_each_pair's_order": {"agree": 1, "disagree": 0}, "mean_difference": -8.55, "mean_absolute_difference_as_percent_of_the_mean_size": 15.4, "mean_absolute_difference_in_changes_between_members_as_percent_of_their_mean_size": 14.8}, "LC-ωPBE-D3(BJ) against ωB97M-V": {"on_each_member's_sign": {"agree": 2, "disagree": 0}, "on_each_pair's_order": {"agree": 1, "disagree": 0}, "mean_difference": -1.65, "mean_absolute_difference_as_percent_of_the_mean_size": 4.1, "mean_absolute_difference_in_changes_between_members_as_percent_of_their_mean_size": 10.6}, "ωB97M-V in C-PCM against ωB97M-V": {"on_each_member's_sign": {"agree": 2, "disagree": 0}, "on_each_pair's_order": {"agree": 1, "disagree": 0}, "mean_difference": 1.5, "mean_absolute_difference_as_percent_of_the_mean_size": 4.5, "mean_absolute_difference_in_changes_between_members_as_percent_of_their_mean_size": 11.7}}}, {"quantity": "the free energy of the whole reaction with the neutral reagent, between separate molecules with no explicit water at 25 °C, in kJ/mol", "methods_and_checks": ["Each cluster is a free molecule, whose name gives the bond that breaks after a dash, or as atoms 1 and 2 of its SMILES, and one step's rate isn't a film's etch rate. The functionals' values are def2-TZVPD single points by PySCF 2.15.1, in SMD water unless another continuum is named, on B3LYP-D4's structures, which a learned potential proposed, and with B3LYP-D4's vibrations. Any CCSD(T) is Psi4 1.11's DLPNO, with MP2's correction to the basis limit and ωB97M-V's solvation. The separate reactants are the cluster alone, and the etchant with its waters, each at 1 mol/L but for water, which is pure.", "Against eight measured equilibria, ωB97M-V's net reactions are 28 kJ/mol (109%) too favourable for the four in which HF replaces a borate's OH, and 6 (47%) off on average for the rest."], "members": [{"member": "Si(OH)₃–OSiH₃", "ωB97M-V": 12.1, "PBE0-D3(BJ)": 12.0, "r²SCAN-D4": 12.3, "LC-ωPBE-D3(BJ)": 12.2, "CCSD(T)": 12.9, "ωB97M-V in C-PCM": 11.0}, {"member": "Si(OH)₃–NHSiH₃", "ωB97M-V": -30.0, "PBE0-D3(BJ)": -28.2, "r²SCAN-D4": -32.0, "LC-ωPBE-D3(BJ)": -28.0, "CCSD(T)": -30.6, "ωB97M-V in C-PCM": -35.9}], "agreement": {"margin": 4.0, "all methods": {"on_each_member's_sign": {"agree": 2, "disagree": 0}, "on_each_pair's_order": {"agree": 1, "disagree": 0}}, "PBE0-D3(BJ) against ωB97M-V": {"on_each_member's_sign": {"agree": 2, "disagree": 0}, "on_each_pair's_order": {"agree": 1, "disagree": 0}, "mean_difference": 0.85, "mean_absolute_difference_as_percent_of_the_mean_size": 4.5, "mean_absolute_difference_in_changes_between_members_as_percent_of_their_mean_size": 4.5}, "r²SCAN-D4 against ωB97M-V": {"on_each_member's_sign": {"agree": 2, "disagree": 0}, "on_each_pair's_order": {"agree": 1, "disagree": 0}, "mean_difference": -0.9, "mean_absolute_difference_as_percent_of_the_mean_size": 5.2, "mean_absolute_difference_in_changes_between_members_as_percent_of_their_mean_size": 5.2}, "LC-ωPBE-D3(BJ) against ωB97M-V": {"on_each_member's_sign": {"agree": 2, "disagree": 0}, "on_each_pair's_order": {"agree": 1, "disagree": 0}, "mean_difference": 1.05, "mean_absolute_difference_as_percent_of_the_mean_size": 5.0, "mean_absolute_difference_in_changes_between_members_as_percent_of_their_mean_size": 4.5}, "CCSD(T) against ωB97M-V": {"on_each_member's_sign": {"agree": 2, "disagree": 0}, "on_each_pair's_order": {"agree": 1, "disagree": 0}, "mean_difference": 0.1, "mean_absolute_difference_as_percent_of_the_mean_size": 3.3, "mean_absolute_difference_in_changes_between_members_as_percent_of_their_mean_size": 3.3}, "ωB97M-V in C-PCM against ωB97M-V": {"on_each_member's_sign": {"agree": 2, "disagree": 0}, "on_each_pair's_order": {"agree": 1, "disagree": 0}, "mean_difference": -3.5, "mean_absolute_difference_as_percent_of_the_mean_size": 16.6, "mean_absolute_difference_in_changes_between_members_as_percent_of_their_mean_size": 11.4}}}]}